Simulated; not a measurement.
{"formula": "AgAu7", "space_group": "Fm-3m", "property": "plasma frequency and Fermi velocity", "method": {"name": "r²SCAN", "program": "The DFT code and BoltzTraP2 26.3.1", "known_error": "In our tests on 28 metals, its plasma frequencies missed the measured ones by 13% in the median and were mostly too high, most of all in the magnets Fe and FeSn, at 1.7 and 2.6 times the measured."}, "notes": ["BoltzTraP2 interpolated the bands from 816 irreducible k-points. The sums over the Fermi surface are at 300 K, without spin–orbit coupling. The plasma frequency is Drude's, unscreened. All electrons are taken to have one mean free path λ, which isn't calculated. Correlations that make electrons heavier are left out."], "structure": {"cell": {"a": 8.241}, "sites": [["Ag", "4a", 0, 0, 0], ["Au", "4b", 0.5, 0.5, 0.5], ["Au", "24d", 0, 0.25, 0.25]], "relaxed_in": "r²SCAN", "starting_structure": "a calculated one from the Open Quantum Materials Database"}, "values": {"plasma_frequency_eV": 8.95, "rms_fermi_velocity_1e5_m_per_s": 14.2, "resistivity_times_mean_free_path_1e-16_ohm_m2": 9.07}, "ground_state": {"method": "r²SCAN", "program": "dft", "energy_above_hull_meV_per_atom": 1, "magnetic_order": "none"}, "notes_on_the_results": {"notes": ["On their own k-mesh, these sums have 0.26 states per eV and atom at the Fermi level."]}, "run_times": {"this_property": ["r²SCAN single point with band energies, 3 runs (8 atoms, 7×7×7 k-mesh): from 7 s (bands at 29 k-points) to 13 s (bands at 56 k-points) on 4 vCPUs (AMD EPYC), summing to 32 s.", "r²SCAN single point with band energies, 6 runs (8 atoms, 7×7×7 k-mesh): from 10 s (bands at 328 k-points) to 17 s (bands at 816 k-points) on 16 vCPUs (AMD EPYC), summing to 75 s.", "BoltzTraP2, band interpolation and Boltzmann transport, 5 runs (8 atoms, 4 bands): from 13 s (145 irreducible k-points) to 25 s (816 irreducible k-points) on 4 vCPUs (AMD EPYC), summing to 82 s.", "Together these used 28 vCPU-minutes."]}}